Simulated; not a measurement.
{"formula": "Ti3Pt2In3", "space_group": "P-62m", "property": "optical response and colour of a metal", "method": {"name": "r²SCAN", "program": "dft", "known_error": "In our tests on 21 metals, its reflectance near 633 nm missed the measured one by 4 percentage points in the median, but by 19 to 28 in copper, TiN and AuAl₂, and in an earlier test by 38 in VN."}, "notes": ["The spectrum is that of independent particles, without local fields or spin–orbit coupling. The free electrons' damping isn't calculated, but taken as 0.1 eV. The transitions between bands are smeared by 0.1 eV, and their lifetimes, which would smooth peaks and dips, are left out.", "A reflectance is a flat surface's at normal incidence, and the colour is that of its mirror reflection in daylight. They and ε are means over polarisations. The film is free-standing and has that mean ε, and the sunlight is AM1.5G. The sphere is far smaller than the wavelength, and a value for a range is a mean over photon energy.", "These are the figures of the magnetic order that is given, and can change much with that order. The plasma energy and colour can be far off if the moments are false.", "The lowest plasmon is taken as the first energy at which ε₁ rises through zero with an ε₂ under 2, or under 5 if that zero is sharp. The strongest peak of energy loss can lie far higher. Over 8 eV ε₁ often grazes zero, so the plasmon can be many eV wide, and another zero could have counted. Its energy hasn't been tested against measurement.", "The remaining notes are on the crystal's structure and ground state.", "r²SCAN can give a metal moments that are too large, or that the real one lacks, and can choose the wrong order."], "caution": "The crystal's structure or ground state is in some doubt; see the notes after the results.", "structure": {"cell": {"a": 7.422, "c": 3.034}, "sites": [["Ti", "3f", 0.4076, 0, 0], ["Pt", "2d", "1/3", "2/3", 0.5], ["In", "3g", 0.7628, 0, 0.5]], "relaxed_in": "r²SCAN", "starting_structure": "a calculated one from the Alexandria database"}, "values": {"unscreened_plasma_energy_of_free_electrons_eV": 2.98, "least_unscreened_plasma_energy_over_polarisations_eV": 1.88, "polarisation_of_plasmon_and_onset": "along c", "lowest_plasmon_eV": 13.07, "interband_onset_eV": null, "reflectance_percent": {"450 nm": 49, "550 nm": 56, "633 nm": 58, "650 nm": 58}, "permittivity_at_633_nm": {"ε1": -0.88, "ε2": 24}, "interband_ε2": {"0.5 eV": 55, "0.75 eV": 60, "1 eV": 47, "1.25 eV": 40, "1.5 eV": 33, "2 eV": 24, "3 eV": 14, "5 eV": 12}, "plasmonic_quality_−ε1/ε2_at_633_nm": 0.04, "colour_CIELAB": {"L*": 79, "a*": 0, "b*": 6, "C*": 6}, "sunlight_absorbed_by_an_opaque_piece_percent": 41, "daylight_through_a_10_nm_film_percent": 22, "width_of_hyperbolic_range_eV": 0.0, "absorption_of_a_small_sphere_in_water_um2_per_um3": {"400 to 700 nm": 15, "700 to 1350 nm": 4.0}, "mean_interband_ε2_from_800_to_2500_nm": 47}, "ground_state": {"method": "r²SCAN", "program": "dft", "energy_above_hull_meV_per_atom": 0, "magnetic_order": "ferrimagnetic", "kind_of_order_is_decided_in_this_method": false}, "notes_on_the_results": {"notes": ["The free electrons' plasma energy is 2.98 eV (1.9 across c and 4.4 along c). The plasmon is given for light polarised along c, where the crystal conducts best. That polarisation's ε₁ first rises through zero at 2.77 eV, but with an ε₂ of 13 that is too damped to count as a plasmon. The lowest zero that is sharp, or has little loss, is the plasmon at 13.07 eV.", "Up to 8 eV, the mean ε₂ of the transitions between bands has local peaks of 61 at 0.8 eV and 17 at 4.3 eV. For light polarised along c, the ε₂ of the transitions between bands is already over 1 at 0.3 eV, the lowest energy that is looked at, so no onset is given. A clear window, in which it stays under 1 just above the plasmon, is looked for only where the plasmon lies under 5 eV.", "At 633 nm, by axis, ε is 0.97 + 26i across c and −4.6 + 21i along c. Depending on the polarisation, the reflectance runs from 56 to 59%, a contrast of 3 points.", "The absorption of a small sphere of it in water has no strong, clear peak between 0.5 and 5 eV, but rises to 42 μm² per μm³ by 5 eV. The sphere's plasmon needs ε₁ near −3.5 and a small ε₂.", "From 0.3 eV, the lowest energy that is looked at, to 1.65 eV, ε₁ is negative for one polarisation and positive for another, and that is the widest of several such stretches. But to count as hyperbolic it has to be larger in size than ε₂ in both, and no such range is 0.05 eV wide. Within that stretch it comes nearest at 0.30 eV, where ε is 41 + 45i across c and −106 + 118i along c.", "The remaining notes are on the crystal's structure and ground state.", "The magnetic order is undecided, since most of the net moment is that of Ti spins, alone or in chains or layers, on which the other spins' couplings largely cancel, and no order was obtained that differs only in that these alternate."]}, "run_times": {"this_property": ["r²SCAN single point with independent-particle optics (8 atoms, 784 k-points, 125 bands, k·p interpolation between the k-points, spin-polarised): 2.1 min on 16 vCPUs (AMD EPYC)."]}}